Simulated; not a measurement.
{"fragment": "Mo(CH3)Br3", "formula": "MoCH3Br3", "face": "Mo(110)", "about": "Part of a network of reactions for the thermal atomic layer deposition of Mo on itself. The slab was cut from the crystal at rev-vdW-DF2's lattice (a = 3.149 Å), and is 6.7 Å thick, with its lowest 50% of atoms held. In rev-vdW-DF2's tests of this slab with Cl, CO and an adatom, a finer k-mesh than the energies' moved an energy of adsorption by up to 0.03 eV (1.5%), a wider cell (where the site was the same) by 0.02 eV (0.8%), and more held layers by 0.02 eV (0.9%), where the percentages are of those energies' mean size. ", "method": "Plane-wave PAW DFT. rev-vdW-DF2 made the structures and vibrations, from starts that learned potentials proposed, and r²SCAN+rVV10, optB88-vdW and RPBE are single points on those structures. optB88-vdW is close kin to rev-vdW-DF2, so their agreement shows little, and RPBE has no dispersion, so it binds large fragments too weakly. A star marks what is adsorbed. Each fragment is alone in its cell on a clean face, where a film that grows is crowded and rough. Energies are electronic, with no zero-point energy unless they say so. The slab is Mo64, with its lowest 32 atoms held, in a cell of 1.12 nm² by 22.5 Å, with a dipole correction. Its k-mesh is 2×2 shifted for structures and 3×3 for energies, which are extrapolated from a Gaussian smearing of 0.2 eV. Each energy had a search for lower electronic states. rev-vdW-DF2's also tested for a magnet, and the other methods have spin only where it found one. Free molecules and solids were relaxed in rev-vdW-DF2 too, in cells and meshes of their own, and each method has one cutoff for them and the slab. Atoms count as bonded within 1.22 times the sum of their covalent radii plus 0.1 Å, and hollows of different stacking aren't told apart. Wavenumbers are with the slab held still, so by the reduced mass the stretch of a bond to one of its atoms is too low, by up to about half where that atom is much the lighter.", "search": "The learned potential PET-MAD relaxed 112 starts, which were made by docking it at random sites. It then tried 96 changes to the lowest. Another learned potential relaxed 144 more starts. DFT relaxed 5 of the proposed structures.", "known_errors": ["Against 9 binding energies of H, O and small molecules on Ru, Rh and Ir, derived from measurements, the mean absolute error was 0.33 eV (29% of the mean size) in rev-vdW-DF2, 0.49 (43%) in r²SCAN+rVV10, 0.33 (29%) in optB88-vdW and 0.29 (25%) in RPBE. In rev-vdW-DF2, all of them were too strong. RPBE's error is mostly that of NH₃ and two alkanes, which it binds too weakly or not at all. In rev-vdW-DF2, 7 differences between them of over 0.2 eV (0.61 on average) were 25% off, and 100% had the right sign. So rev-vdW-DF2 missed our pass mark (0.2 eV and 25%, with differences under 50% off and 85% right in sign). Trends between faces are barely tested. No measured case had a halogen, a precursor or a large ligand, or was on Mo or a compound.", "In all 26 whole reactions that were checked against tabulated enthalpies (of metal halides, carbonyls and RuO₄), all four methods put the way from the gaseous precursor to the film too far uphill, by a mean 1.6 to 1.9 eV a molecule (47% to 57% of the mean size). Their spread doesn't show this error, and how it's shared among the steps is unknown.", "A random 75 early fragments were searched again, about three times as hard and from another seed. In rev-vdW-DF2 that found a state over 0.1 eV lower (3% of a mean formation energy) in 6 of them, by at most 0.8 eV. The larger ones among them had had about 50 to 65 starts on PET-MAD, where later ones have 112."], "first_starts_that_became_something_else_on_PET-MAD": {"Mo(CH3)Br* + 2 Br*": 27, "Mo(CH3)Br2* + Br*": 11, "MoHBr* + CH2* + 2 Br*": 1, "Mo(CH3)* + 3 Br*": 1, "others": 1}, "formation_energy_eV": {"reaction": "Mo(solid) + 3 HBr(g) + CH4(g) → Mo(CH3)Br3* + 2 H2(g)", "rev-vdW-DF2": -5.02, "r²SCAN+rVV10": -5.56, "optB88-vdW": -5.15, "RPBE": -2.97, "range": "2.59 eV, 55% of their mean size (0.54 eV without RPBE)", "signs": "agree"}, "in_rev-vdW-DF2": {"bonded": "Mo to 3 Mo; Br to 3 Mo (×3); C to 1 Mo; H to 1 Mo", "bonds_to_the_slab_Å": {"Mo1–Mo(s)": [2.55, 2.57, 2.61], "Br2–Mo(s)": [2.7, 2.77, 3.05], "Br3–Mo(s)": [2.72, 2.9, 2.92], "Br4–Mo(s)": [2.74, 2.74, 2.96], "C5–Mo(s)": [2.46], "H6–Mo(s)": [2.15]}, "own_bonds_Å": {"Mo1–Br2": 2.85, "Mo1–Br3": 2.7, "Mo1–Br4": 2.79, "Mo1–C5": 2.18, "C5–H6": 1.15, "C5–H7": 1.11, "C5–H8": 1.1}, "bader_charge_e": -1.45, "bader_charges_e": {"Mo1": 0.59, "Br2": -0.53, "Br3": -0.52, "Br4": -0.52, "C5": -0.44, "H6": -0.05, "H7": 0.02, "H8": 0.01}, "work_function_eV": {"clean": 4.84, "with_it": 4.22}, "d_band_centre_of_the_bonded_atoms_when_clean_eV": -0.21, "largest_move_of_a_slab_atom_Å": 0.15, "wavenumbers_cm-1": "43 55 68 80 93 100 114 123 131 134 165 194 204 251 310 447 579 704 1211 1271 1368 2374 2879 2980", "poses_and_their_eV_above_it_on_the_structures_mesh": [["Mo to 3 Mo; Br to 3 Mo (×3); C to 1 Mo; H to 1 Mo", 0.0], ["Mo to 3 Mo; Br to 3 Mo (×2); Br to 2 Mo; C to 1 Mo; H to 1 Mo", 0.01], ["Mo to 3 Mo; Br to 3 Mo (×3); C to 2 Mo; H to 1 Mo", 0.04], ["Mo to 4 Mo; Br to 1 Mo; Br to 3 Mo (×2); C to 1 Mo; H to 1 Mo", 0.19]], "structure_Å": "Mo1 0.00 0.00 2.01; Br2 -2.82 -0.28 2.30; Br3 0.86 -2.54 2.34; Br4 -0.76 2.67 2.26; C5 2.03 0.60 2.55; H6 2.75 1.22 1.89; H7 1.81 1.34 3.35; H8 2.65 -0.22 2.94; Mo(s) -1.23 0.88 -0.04; Mo(s) -0.34 -1.69 0.05; Mo(s) 1.54 0.88 0.15; Mo(s) -3.98 0.88 0.05; Mo(s) -3.02 -1.75 0.04; Mo(s) 0.65 -4.30 0.05; Mo(s) 2.47 -1.77 0.03; Mo(s) -2.17 3.49 0.06; Mo(s) 0.66 3.42 0.04"}, "doubts": ["Some of these results are doubtful; see the notes after them."], "notes_on_the_results": {"doubts": ["In DFT 1 of its 5 starts didn't stay whole, and the lowest of those became Mo(CH3)Br* + 2 Br*, so this minimum may be a high and short-lived one, whose energy is no guide to how strongly the face binds it."]}, "run_times": ["a search for a fragment's poses with the learned potential PET-MAD (72 atoms): 364 s on 16 vCPUs (AMD EPYC).", "relaxations with a learned potential, and not DFT (72 atoms): 22 s on one shared H100.", "rev-vdW-DF2 relaxation of a slab, 6 runs (64 to 72 atoms): 29 to 284 s each on 16 vCPUs (AMD EPYC, Intel Xeon).", "rev-vdW-DF2 single point on a slab, with a search for lower electronic states, 4 runs (64 to 72 atoms): 19 to 583 s each on 16 vCPUs (AMD EPYC, Intel Xeon).", "r²SCAN+rVV10 single point on a slab, with a search for lower electronic states, 2 runs (64 to 72 atoms): 123 to 187 s each on 16 vCPUs (AMD EPYC).", "optB88-vdW single point on a slab, with a search for lower electronic states, 2 runs (64 to 72 atoms): 37 to 218 s each on 16 vCPUs (AMD EPYC, Intel Xeon).", "RPBE single point on a slab, with a search for lower electronic states, 2 runs (64 to 72 atoms): 32 to 45 s each on 16 vCPUs (AMD EPYC).", "rev-vdW-DF2 force constants of an adsorbate by finite differences in the DFT code, 2 runs (72 atoms): 398 to 807 s each on 16 vCPUs (AMD EPYC, Intel Xeon)."]}